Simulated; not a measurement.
{"formula": "C3H7ClFN", "space_group": "P2_1/c", "property": "band gap under pressure", "method": {"name": "r²SCAN+rVV10, from cells of slightly less and more volume with the shape and atoms relaxed, at 0 K", "program": "dft", "known_error": "In our tests of r²SCAN on nine mostly stiff crystals without moments, the gap's dE/d ln V was on average 1.0 eV from the measured one and its dE/dP 7 meV per GPa, though a soft crystal's error per GPa can be many times that."}, "notes": ["Its molecules, chains or layers are only weakly bound to one another, so the modulus, and any slope per GPa, is rough.", "The remaining notes are on the crystal's structure and ground state.", "In a crystal of molecules, the gap in r²SCAN+rVV10 was typically 35 to 45% narrower than by G₀W₀ in our tests."], "values": {"gap_slope_with_pressure_meV_per_GPa": 96.6, "gap_slope_with_log_volume_eV": -1.48, "least_direct_gap_slope_with_log_volume_eV": -2.48, "hydrostatic_bulk_modulus_GPa": 15.3}, "structure": {"cell": {"a": 6.721, "b": 7.573, "c": 10.569, "beta": 121.37}, "sites": [["C", "4e", 0.0067, 0.1457, 0.1539], ["C", "4e", 0.0965, 0.701, 0.9552], ["C", "4e", 0.2389, 0.5685, 0.4164], ["H", "4e", 0.0646, 0.7064, 0.0459], ["H", "4e", 0.0638, 0.5694, 0.9079], ["H", "4e", 0.1447, 0.0665, 0.1576], ["H", "4e", 0.2726, 0.4551, 0.4885], ["H", "4e", 0.3004, 0.5453, 0.3404], ["H", "4e", 0.4265, 0.6898, 0.9679], ["H", "4e", 0.4402, 0.7151, 0.6206], ["N", "4e", 0.3398, 0.7347, 0.5066], ["Cl", "4e", 0.456, 0.3898, 0.1723], ["F", "4e", 0.09, 0.2019, 0.2993]], "relaxed_in": "r²SCAN+rVV10", "starting_structure": "a measured one from the Crystallography Open Database"}, "ground_state": {"method": "r²SCAN+rVV10", "program": "dft", "energy_above_hull_meV_per_atom": 226, "band_gap_eV": 5.99, "magnetic_order": "none"}, "notes_on_the_results": {"notes": ["With 2% less and more volume (steps of 0.02 in ln V), and the shape and atoms relaxed, the pressure changes by +0.35 and −0.27 GPa, which is a bulk modulus of 15.3 GPa. Each 1% of volume changes a by 0.00%, b by 0.89% and c by 0.11%, and the angles too.", "The r²SCAN+rVV10 gap changes by +26 meV when squeezed and by −33 meV when stretched, so dE/d ln V is −1.48 eV and dE/dP is 96.6 meV per GPa.", "The least direct gap changes by +47 meV when squeezed and by −52 meV when stretched, so its dE/d ln V is −2.48 eV and its dE/dP is 161.8 meV per GPa.", "The remaining notes are on the crystal's structure and ground state.", "Its volume ends 7% smaller and its cell's b ends 9% shorter than in the measured structure from which it began. The calculation leaves out thermal and zero-point expansion."]}, "run_times": {"this_property": ["r²SCAN+rVV10 relaxation in a fixed cell, 9 runs (52 atoms, 90 k-points): from 10 s (1 step) to 1.9 min (7 steps) on 16 vCPUs, summing to 5.6 min.", "r²SCAN+rVV10 single point with band energies, 3 runs (52 atoms, 24 k-points): from 15 s (bands at 31 k-points) to 33 s (bands at 32 k-points) on 16 vCPUs (Intel Xeon), summing to 68 s.", "Together these used 1.8 vCPU-hours."]}}